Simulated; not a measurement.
{"formula": "CaAg2In5", "space_group": "Immm", "property": "Bader charges", "method": {"name": "r²SCAN, with Bader's analysis of the density", "program": "our DFT code", "known_error": "In our tests on over 100 crystals, our DFT code's and VASP's mean charges of an element differed by 0.01 e in the median, and by about 0.3 e at most, in perchlorates, where our DFT code's match a calculation with all the electrons."}, "notes": ["Sites are numbered by element in the order of the structure's list, and are given only where an element's atoms differ by 0.05 e or more.", "A Bader charge is not an oxidation state: in a salt it's usually smaller, and in an alloy it also counts how the atoms share the space.", "Our own script averages the atoms' charges, and gives any maximum of the density on a bond between two like atoms of a non-metal or metalloid to those atoms.", "Electrons between the atoms, as in an electride, count as an atom's unless the density has a maximum there."], "structure": {"cell": {"a": 4.356, "b": 8.249, "c": 10.884}, "sites": [["Ca", "2a", 0, 0, 0], ["Ag", "4j", 0.5, 0, 0.2364], ["In", "2d", 0.5, 0, 0.5], ["In", "8l", 0, 0.1921, 0.355]], "relaxed_in": "r²SCAN", "starting_structure": "a calculated one from the Alexandria database"}, "values": {"mean_charges_e": {"Ca": 1.44, "Ag": -0.7, "In": -0.01}, "charges_of_unlike_sites_e": {"In1": -0.09, "In2": 0.01}, "mean_basin_volumes_Å3": {"Ca": 17.2, "Ag": 25.2, "In": 25.6}}, "ground_state": {"method": "r²SCAN", "program": "our DFT code", "energy_above_hull_meV_per_atom": 59, "magnetic_order": "none"}, "run_times": {"this_property": ["Our DFT code, r²SCAN single point with Bader charges (8 atoms, 540 k-points): 28 s on 4 vCPUs (AMD EPYC)."]}}